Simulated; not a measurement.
{"formula": "Mg2VBr6", "space_group": "C2/m", "property": "refractive index and optical absorption", "method": {"name": "r²SCAN+U+rVV10 by independent particles, moved to HSE06's gap, without excitons, local fields, phonons or spin–orbit coupling", "program": "dft", "known_error": "We have no test on magnets, and in our tests on 54 other crystals with direct gaps over 1.2 eV, it missed the refractive index measured below the gap by 3% on average."}, "notes": ["In a magnet one shift for all transitions is crude, and those within an ion's own shell, which colour many such crystals, are missing. Local fields would lower the index and the absorption most for light polarised perpendicular to its layers. In our tests on four layered semiconductors, that index less the one within the layers was 0.2 to 0.6 too high, so a large birefringence may be half the real one, and a small one many times too small or of the wrong sign.", "The onsets share the error of HSE06's gap. In our tests on 44 magnetic insulators of 3d metals, HSE06 missed the measured gap, mostly an edge of absorption, by 0.7 eV on average, and was usually too wide.", "The remaining notes are on the crystal's structure and ground state.", "In our tests on five chlorides and bromides, the gap in r²SCAN with a U was up to 1.5 eV too narrow.", "r²SCAN+U+rVV10 can choose the wrong magnetic order, or give one to a crystal that really has none."], "caution": "Some of these results are doubtful; see the notes after them.", "structure": {"cell": {"a": 16.679, "b": 3.806, "c": 7.66, "beta": 103.52}, "sites": [["Mg", "4i", 0.3336, 0, 0.6671], ["V", "2a", 0, 0, 0], ["Br", "4i", 0.1634, 0, 0.0879], ["Br", "4i", 0.1689, 0, 0.5779], ["Br", "4i", 0.498, 0, 0.7573]], "relaxed_in": "r²SCAN+U+rVV10 (U = 1 eV on V)", "starting_structure": "a calculated one from the Alexandria database"}, "values": {"refractive_index_at_long_wavelengths": 1.85, "electronic_permittivity": 3.44, "refractive_index_at_589_nm": 1.89, "refractive_index_at_589_nm_by_polarisation": {"at 35° from c": 1.86, "at 49° from a": 1.9, "along b": 1.9}, "birefringence_at_long_wavelengths": 0.038, "birefringence_at_589_nm": 0.042, "abbe_number": 39, "onset_of_direct_absorption_at_1_per_μm_eV": 4.58, "onset_above_band_gap_eV": 0.21, "onset_of_direct_absorption_at_10_per_μm_eV": 5.75, "direct_absorption_at_589_nm_per_μm": 0, "efficiency_of_an_ideal_solar_cell_0.5_μm_thick_by_direct_absorption_percent": 0.0}, "ground_state": {"method": "r²SCAN+U+rVV10", "program": "dft", "energy_above_hull_meV_per_atom": 0, "magnetic_order": "antiferromagnetic"}, "notes_on_the_results": {"notes": ["Every transition is moved up by 1.05 eV, which makes the least direct gap 4.38 eV, as in HSE06. That is also its band gap.", "The transition across r²SCAN+U+rVV10's least direct gap is forbidden or nearly so: its Kane energy 2|p|²/m is under 0.01 eV. The first transition at that point whose mean Kane energy is 1 eV or more lies 2.52 eV higher.", "Some polarisation reaches 1 per μm at 4.40 eV, but from 4.65 to 5.40 eV none does, and only at 5.47 eV do they all. The first polarisation lies along c and the last at 42° from a, 81° apart. In between, the strongest absorption falls back to 0.00 per μm, at 4.94 eV.", "Up to 11 eV, the mean ε₂, smoothed by 0.1 eV, has a peak of 6.6 at 9.9 eV.", "A weaker band lies below the main absorption, and the onset at 1 per μm may be either's."]}, "run_times": {"this_property": ["HSE06 single point with band energies (18 atoms, 12 k-points, bands at 7 k-points, spin-polarised): 44 s on 16 vCPUs (Intel Xeon).", "r²SCAN+U+rVV10 single point with independent-particle optics (18 atoms, 96 k-points, 48-point k-mesh for the optics, 171 bands, k·p interpolation between the k-points, spin-polarised): 54 s on 16 vCPUs (AMD EPYC).", "r²SCAN+U+rVV10 single point with independent-particle optics (18 atoms, 96 k-points, 1 k-point for the optics, 47 empty bands, spin-polarised): 55 s on 16 vCPUs (Intel Xeon).", "Together these used 41 vCPU-minutes."]}}